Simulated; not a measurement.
{"material": "amorphous Ni₇₃Si₂₇", "nominal_atomic_percent": {"Ni": 73.0, "Si": 27.0}, "how_its_cells_were_made": "The learned potential PET-MAD-S 1.6 cooled 6 melts of about 100 atoms (starting temperature 1600 to 2000 K) at 19 to 180 K/ps, with its pressure corrected to DFT's, to 45% of their starting temperature, and then to 300 K in a few ps. VASP, in r²SCAN at one k-point, with collinear spin from a ferromagnetic start, then relaxed each glass's atoms and volume at 0 K. So fast a quench leaves more disorder than a real glass has, and the composition may really crystallise or unmix.", "cell": "Number 2 of 6. One cell's values scatter about the glass's.", "atoms_in_the_cell": {"Ni": 73, "Si": 27}, "structure": {"method": "A learned potential's quench, relaxed in r²SCAN by VASP.", "cubic_cell_side_angstrom": 10.29, "positions_angstrom": {"Ni": [[0.65, 6.65, 7.74], [0.6, 2.46, 8.26], [3.93, 8.74, 9.76], [5.64, 7.24, 2.31], [9.53, 0.64, 10.12], [7.53, 6.02, 3.75], [9.12, 10.23, 5.99], [5.56, 0.93, 6.71], [7.03, 5.06, 9.56], [2.29, 4.3, 8.09], [2.38, 2.75, 10.1], [3.64, 4.15, 4.79], [7.02, 0.45, 4.68], [9.97, 3.2, 3.61], [6.02, 1.89, 2.5], [8.89, 4.28, 0.69], [5.27, 0.41, 0.46], [3.45, 1.47, 5.59], [5.7, 5.48, 7.57], [3.25, 4.23, 1.81], [8.99, 9.96, 2.23], [6.6, 2.81, 0.29], [5.51, 4.99, 1.28], [4.63, 0.07, 3.83], [5.67, 4.25, 3.64], [0.58, 8.61, 6.23], [7.13, 7.29, 8.55], [8.6, 3.22, 8.63], [3.51, 6.75, 1.04], [8.55, 5.51, 7.51], [8.58, 2.07, 1.83], [3.74, 7.96, 3.82], [10.25, 9.08, 8.59], [0.86, 4.02, 1.66], [3.6, 2.18, 3.1], [1.15, 0.58, 6.84], [2.9, 7.52, 6.27], [1.8, 5.96, 2.95], [7.7, 6.29, 1.25], [1.62, 5.48, 5.51], [1.49, 7.82, 10.11], [1.73, 3.11, 6.03], [6.18, 8.36, 4.39], [7.62, 2.8, 4.14], [0.42, 9.6, 3.85], [9.14, 8.28, 0.44], [6.48, 8.46, 0.32], [6.43, 9.79, 2.42], [0.2, 6.2, 0.93], [2.02, 8.39, 2.18], [7.06, 1.28, 8.72], [1.18, 1.49, 4.49], [3.59, 10.1, 7.58], [8.5, 8.51, 4.61], [7.24, 6.85, 6.03], [3.22, 6.55, 8.72], [0.21, 4.7, 9.24], [0.7, 1.39, 1.99], [6.9, 9.18, 6.66], [4.52, 3.29, 6.9], [8.85, 4.5, 5.26], [2.49, 9.65, 5.21], [4.99, 7.81, 7.54], [7.28, 2.58, 6.49], [9.75, 6.62, 5.32], [5.01, 6.32, 5.22], [1.73, 0.33, 9.29], [9.95, 7.52, 2.84], [4.38, 4.34, 9.51], [7.99, 9.44, 8.88], [9.64, 2.34, 6.03], [2.94, 0.51, 1.06], [4.61, 1.79, 8.97]], "Si": [[1.44, 7.6, 4.43], [9.01, 6.35, 9.56], [5.41, 2.24, 4.76], [9.55, 5.3, 2.88], [9.18, 1.01, 7.88], [7.77, 8.06, 2.52], [2.14, 5.23, 0.01], [3.59, 5.44, 6.73], [7.33, 4.01, 2.19], [6.25, 3.36, 8.35], [1.84, 3.61, 3.67], [2.09, 8.57, 8.09], [7.46, 0.49, 0.64], [0.04, 2.66, 0.13], [5.67, 9.75, 8.64], [4.4, 2.52, 0.91], [2.75, 1.98, 7.81], [8.9, 7.93, 7.1], [0.13, 4.41, 6.96], [9.17, 1.09, 4.01], [5.29, 6.59, 9.83], [4.12, 5.81, 3.15], [6.65, 4.65, 5.65], [2.44, 0.19, 3.17], [4.32, 9.01, 1.75], [4.65, 9.16, 5.76], [0.69, 9.62, 0.93]]}}, "density": {"method": "The volume that VASP's r²SCAN gave after the learned potential's quench.", "known_error": "Against 31 measured amorphous metals it was 3% high on average, and its root-mean-square error in a change was 9%.", "g_per_cm3": 7.68}}